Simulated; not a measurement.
{"formula": "Si3N4", "space_group": "Fd-3m", "property": "sound speeds, the Debye temperature, and rough estimates of the thermal conductivity", "method": {"name": "Christoffel's equation for sound, starting from the crystal as relaxed in optB88-vdW", "program": "VASP 6.6.1", "run_in": "optB88-vdW", "by_quantity": ["Debye temperature, longitudinal speed of sound, transverse speed of sound: optB88-vdW, from the elastic constants"], "in_general": "The elastic constants, from strained cells in the ground state's own method, give the speeds and the Debye temperature. Cahill's model gives the conductivity of a glass, and Slack's formula a rough one for the crystal, with no scattering calculated and the anharmonicity guessed from Poisson's ratio. In our test on 51 measured crystals, with r²SCAN's elastic constants, Slack's was typically off by a factor of 2.6, either way. The ground state's own program gives the stresses. Our own scripts fit the elastic constants to them, and apply the published formulas."}, "values": {"longitudinal_sound_speed_of_a_polycrystal_in_km/s": 12.62, "shear_sound_speed_of_a_polycrystal_in_km/s": 7.99, "Debye_mean_of_the_sound_speeds_in_km/s": 8.7, "highest_sound_speed_in_any_direction_in_km/s": 13.65, "lowest_sound_speed_in_any_direction_in_km/s": 6.51, "acoustic_impedance_of_a_polycrystal_in_MRayl": 49.8, "Debye_temperature_from_the_elastic_constants_in_K": 1272, "least_lattice_thermal_conductivity_at_300_K_by_Cahill's_model_in_W/(m_K)": 1.83, "lattice_thermal_conductivity_at_300_K_by_Slack's_formula_in_W/(m_K)": 119.1}, "structure": {"origin_choice": 2, "cell": {"a": 7.788}, "sites": [["Si", "8a", 0.125, 0.125, 0.125], ["Si", "16d", 0.5, 0.5, 0.5], ["N", "32e", 0.2575, 0.2575, 0.2575]], "relaxed_in": "optB88-vdW", "starting_structure": "a calculated one from the Open Quantum Materials Database"}, "notes_on_the_results": {"notes": ["Sound, from the elastic constants by VASP's optB88-vdW: in a polycrystal 12.62 km/s lengthwise and 7.99 in shear, from a bulk modulus of 293 GPa, a shear modulus of 252 GPa and a density of 3.94 g/cm³. Its acoustic impedance is 49.8 MRayl.", "The three waves' speeds in km/s are 11.43, 9.17 and 9.17 along a. Over all directions they range from 6.51 to 13.65.", "Debye temperature: 1272 K, from a mean speed of 8.70 km/s, which is over the single crystal's directions and weights the slowest waves most.", "Cahill's model gives 1.83 W/(m K) at 300 K for the conductivity that its lattice would have as a glass, which is roughly the least that it could have.", "Slack's formula gives 120 W/(m K) at 300 K, for 14 atoms in the primitive cell and a Grüneisen parameter of 1.16, which is only guessed from Poisson's ratio, 0.17. No scattering of phonons was calculated."]}, "run_times": {"this_calculation": ["The learned potential PET-OMat, finite-difference Hessian to precondition DFT's relaxation, 2 runs (14 atoms): 8 to 9 s each on 4 vCPUs (AMD EPYC).", "VASP, optB88-vdW relaxation in a fixed cell for the elastic constants, 2 runs (14 atoms, 6×6×6 k-mesh, 3 steps): 2.1 to 2.4 min each on 16 vCPUs (AMD EPYC).", "Together these used 74 vCPU-minutes."]}}